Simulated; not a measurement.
{"formula": "CoTi(SO4)3", "space_group": "Cc", "property": "electronic permittivity and Born charges", "method": {"name": "HSE06 perturbation theory, with the ions held, on the structure from r²SCAN+U (U = 2.3 eV on Co and 1.4 eV on Ti), in its magnetic order", "program": "dft", "known_error": "In our tests of HSE06 on 15 magnetic insulators, beside four in which it gave no value or didn't finish, the electronic permittivity was typically 6% from the measured one, and no crystal's mean error was much over 10%, except in two compounds of Eu, whose values were 20 and 51% too high."}, "notes": ["The indices and the reflectance, at normal incidence, hold well below the gap and above the vibrations, and the polarisability is by Clausius and Mossotti's relation. A single permittivity is a mean over directions, and the single index and the reflectance follow from the mean electronic permittivity. The principal indices are listed lowest first, and the birefringence is their spread.", "Tensors have x along a and y in the plane of a and b, and a Born tensor is that of the atom at its site's listed position, with a row for each direction of the field. An element's sites are numbered in the structure's order.", "The structure's stability wasn't tested in HSE06.", "The remaining notes are on the crystal's structure and ground state.", "In our tests on oxides, the gap in r²SCAN with a U missed measured ones by 0.5 eV on average, and was about as often too wide as too narrow.", "r²SCAN+U can choose the wrong magnetic order, or give one to a crystal that really has none.", "With a U, an order of the d orbitals can distort a crystal far more than it really does."], "values": {"electronic_permittivity": 2.97, "refractive_index": 1.72, "principal_refractive_indices": [1.715, 1.719, 1.735], "birefringence": 0.019, "reflectance_below_the_gap": 0.071, "electronic_polarisability_Å3_per_formula_unit": 21.9, "electronic_permittivity_tensor": [[2.94, 0, 0], [0, 2.96, 0], [0, 0, 3.01]], "born_charges_e": [{"site": "Co", "mean": 2.59, "tensor": [[2.52, -0.12, 0.01], [0.06, 2.61, 0.03], [-0.01, 0.03, 2.64]]}, {"site": "Ti", "mean": 6.34, "tensor": [[6.18, 0.57, 0.06], [-0.58, 6.17, -0.05], [-0.05, 0.06, 6.68]]}, {"site": "S1", "mean": 4.62, "tensor": [[4.28, 0.37, -0.86], [0.71, 4.93, -1.13], [-0.99, -0.74, 4.65]]}, {"site": "S2", "mean": 4.59, "tensor": [[4.25, 0.73, -0.65], [0.39, 4.88, -1.35], [-0.12, -1.2, 4.64]]}, {"site": "S3", "mean": 4.62, "tensor": [[5.27, -0.15, 1.37], [0.21, 3.94, -0.2], [1.23, -0.45, 4.66]]}, {"site": "O1", "mean": -1.49, "tensor": [[-1.07, 0.33, -0.21], [0.27, -1.69, 0.63], [-0.09, 0.53, -1.72]]}, {"site": "O2", "mean": -2.18, "tensor": [[-2.44, 0.83, -1.78], [0.64, -1.32, 0.73], [-1.58, 0.89, -2.78]]}, {"site": "O3", "mean": -1.56, "tensor": [[-1.71, 0.7, 0.6], [0.65, -1.7, -0.28], [0.69, -0.4, -1.26]]}, {"site": "O4", "mean": -1.48, "tensor": [[-1.23, -0.39, -0.37], [-0.43, -1.54, -0.51], [-0.42, -0.36, -1.67]]}, {"site": "O5", "mean": -2.37, "tensor": [[-2.88, -1.45, 1.4], [-1.64, -2.19, 1.18], [1.69, 1.21, -2.04]]}, {"site": "O6", "mean": -2.16, "tensor": [[-0.96, 0.24, 0.27], [0.01, -2.78, -1.86], [0, -1.78, -2.74]]}, {"site": "O7", "mean": -2.37, "tensor": [[-1.03, 0.58, 0.33], [0.43, -4.06, -1.79], [0.23, -2.08, -2.02]]}, {"site": "O8", "mean": -2.15, "tensor": [[-2.22, -0.73, 1.5], [-0.93, -1.49, 1.14], [1.53, 0.85, -2.74]]}, {"site": "O9", "mean": -2.36, "tensor": [[-3.74, 1.14, -1.71], [0.95, -1.33, 0.59], [-1.89, 0.81, -2.02]]}, {"site": "O10", "mean": -1.57, "tensor": [[-2.32, 0.28, -0.55], [0.34, -1.13, 0.38], [-0.72, 0.39, -1.28]]}, {"site": "O11", "mean": -1.56, "tensor": [[-1.1, 0.27, -0.06], [0.34, -2.29, -0.69], [0, -0.77, -1.28]]}, {"site": "O12", "mean": -1.51, "tensor": [[-1.81, -0.14, 0.64], [-0.1, -1.0, 0.15], [0.51, 0.2, -1.73]]}]}, "structure": {"cell": {"a": 14.336, "b": 8.211, "c": 9.217, "beta": 121.42}, "sites": [["Co", "4a", 0, 0.2469, 0], ["Ti", "4a", 0.1959, 0.2499, 0.5853], ["S", "4a", 0.1009, 0.0404, 0.7925], ["S", "4a", 0.2399, 0.3956, 0.2905], ["S", "4a", 0.452, 0.1109, 0.7898], ["O", "4a", 0.0155, 0.06, 0.1607], ["O", "4a", 0.0395, 0.2932, 0.4375], ["O", "4a", 0.0566, 0.1707, 0.8436], ["O", "4a", 0.1673, 0.2804, 0.1617], ["O", "4a", 0.1702, 0.1106, 0.7302], ["O", "4a", 0.1797, 0.0617, 0.4431], ["O", "4a", 0.2076, 0.434, 0.725], ["O", "4a", 0.2263, 0.3896, 0.4417], ["O", "4a", 0.3507, 0.21, 0.7322], ["O", "4a", 0.3526, 0.369, 0.3412], ["O", "4a", 0.439, 0.0476, 0.3439], ["O", "4a", 0.474, 0.1008, 0.6534]], "relaxed_in": "r²SCAN+U (U = 2.3 eV on Co and 1.4 eV on Ti)", "starting_structure": "a guess, made by putting other elements into another crystal's structure, and relaxing or resizing it with learned potentials"}, "ground_state": {"method": "r²SCAN+U", "program": "dft", "energy_above_hull_meV_per_atom": 0, "magnetic_order": "antiferromagnetic"}, "notes_on_the_results": {"notes": ["The remaining notes are on the crystal's structure and ground state.", "The crystal's relaxation began in space group R3c with 34 atoms in the primitive cell, and didn't keep that symmetry."]}, "run_times": {"this_property": ["HSE06 single point (34 atoms, 16 k-points, spin-polarised): 44 min on 16 vCPUs (Intel Xeon).", "HSE06 DFPT permittivity and Born charges with their ground state (34 atoms, 16 k-points, further k-points of its own for the field's response, spin-polarised): 24 min on 32 vCPUs (Intel Xeon).", "Together these used 24 vCPU-hours."]}}